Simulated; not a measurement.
{"formula": "MgTiO3", "space_group": "R-3", "property": "relaxed structure and ground state", "method": {"name": "PBE", "program": "VASP 6.6.1", "in_general": "The crystal is relaxed with density functional theory in VASP, a plane-wave PAW code, using PBE, a GGA functional, with spin. DFT starts from a learned potential's guess (PET-MAD or PET-OMat) where that lies near the starting structure, and from the starting structure too where the guess goes far. A few collinear magnetic orders are tried wherever a moment survives, and the relaxation keeps the starting symmetry unless such an order lowers it. All this is at 0 K, for perfectly ordered crystals, without zero-point energy, spin–orbit coupling, a Hubbard U or long-range dispersion forces. VASP gives the energies, forces and stresses, and our own optimiser moves the atoms and the cell, with the stress corrected for the finite cutoff."}, "structure": {"cell": {"a": 5.096, "c": 14.036}, "sites": [["Mg", "6c", 0, 0, 0.1452], ["Ti", "6c", 0, 0, 0.3565], ["O", "18f", 0.0165, 0.3719, 0.9201]], "relaxed_in": "PBE", "starting_structure": "a measured one from the Crystallography Open Database", "before_relaxation": {"space_group": "R-3", "cell": {"a": 5.054, "c": 13.898}, "sites": [["Mg", "6c", 0, 0, 0.1444], ["Ti", "6c", 0, 0, 0.355], ["O", "18f", 0.0174, 0.3726, 0.9203]]}}, "values": {"volume_Å3_per_atom": 10.52, "density_g_per_cm3": 3.79, "formation_energy_eV_per_atom": -2.954, "band_gap_eV": 3.58, "least_direct_gap_eV": 3.6, "magnetic_order": "none"}, "measured": ["Measured at an unlisted temperature: a = 5.054 Å and c = 13.898 Å (Yamanaka, American Mineralogist, 2005; COD 9003758). The relaxed volume is 2.7% larger. In the measured cell, the relaxed fractional coordinates put every atom within 0.03 Å of its measured place."], "notes_on_the_results": {"notes": ["Relaxed MgTiO₃: space group R-3, 10 atoms in the primitive cell, 10.52 Å³ per atom, 3.79 g/cm³", "Neighbours: Mg has 6 O (3 at 2.07 and 3 at 2.18 Å) [MgO₆ octahedron, angles 77 to 102°]. Ti has 6 O (3 at 1.87 and 3 at 2.13 Å) [TiO₆ octahedron, uneven bonds, angles 79 to 103°]. O has 2 Ti at 1.87 and 2.13 Å and 2 Mg at 2.07 and 2.18 Å. The shortest Mg–Ti distance is 2.97 Å, Mg–Mg 3.00 Å and Ti–Ti 3.01 Å.", "Formation energy: −2.954 eV per atom, from hcp Mg (space group P6_3/mmc), hcp Ti (space group P6_3/mmc) and O₂ molecules.", "Magnetism: no moments survive from a start with parallel spins.", "Band gap (PBE): 3.58 eV, indirect, from a point near k = (0.42, −0.4, 0.34) to a point near k = (0.14, 0.36, 0.43). At their nearest, the two edges' k-points lie 0.21 Å⁻¹ apart. The least direct gap is 3.60 eV, at a point near k = (0.02, 0.43, 0.31). Here k is in the reciprocal axes of the conventional cell."]}, "run_times": {"this_calculation": ["VASP, PBE single point, 2 runs (10 atoms): 25 s (4×4×4 k-mesh, spin-polarised, light settings) and 52 s (6×6×6 k-mesh) on 16 vCPUs (AMD EPYC).", "The learned potential PET-OMat, finite-difference Hessian to precondition DFT's relaxation (10 atoms): 6 s on 4 vCPUs (AMD EPYC).", "VASP, PBE relaxation (10 atoms, 4×4×4 k-mesh, 3 steps): 50 s on 16 vCPUs (AMD EPYC).", "VASP, PBE single point with band energies (10 atoms, 98 k-points, bands at 159 k-points): 93 s on 16 vCPUs (AMD EPYC).", "Together these used 59 vCPU-minutes."]}}